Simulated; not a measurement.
{"material": "amorphous Hf₀.₆Ti₀.₄O₁.₄₅N₀.₃₆ on monolayer MoS₂", "family": "amorphous insulators on monolayer channels", "design": {"channel": "MoS2", "host": "Hf", "guest": "Ti", "share": 0.4, "nitrogen": 0.2}, "what": "one periodic stack of amorphous Hf₀.₆Ti₀.₄O₁.₄₅N₀.₃₆ and monolayer MoS₂, with two interfaces", "formula": "Hf24Mo12Ti16H8N16O60S24", "method": "A stack is periodic, with one perfect trigonal prismatic sheet of 12 formula units between the two faces of a film of the insulator. The film was melted and quenched alone by the learned potential PET-MAD, with every mass set to 25 u, and four hydrogens on each face, which extra anions balance (two H₂O in an oxide). Restraints kept it within 21 Å, the anions apart, and each hydrogen on an anion near its face. That potential, with D3's dispersion, laid the sheet on the film and set the stack's height. Then r²SCAN+rVV10 relaxed its atoms for up to about eight steps at Γ, and r²SCAN at one other k-point lined up the sheet and the film's middle by the potentials at their atoms. The insulator's edges are medians over 6 cells of the glass alone, which PET-MAD quenched and r²SCAN relaxed. They are from PBE0 with 1/ε∞ of exact exchange, in one snapshot of PET-MAD's zero-point and 300 K vibrations. The sheet is cut from the 2H crystal, as r²SCAN+rVV10 relaxes that. Its edges are the free sheet's in HSE06, each moved as spin–orbit coupling moves r²SCAN's. The code is our DFT code, but for the crystal, the spin–orbit shifts and the glass's ε∞, which are VASP's.", "check_against_measurements": {"summary": "This method failed its check, against 20 barriers for holes by photoemission on MoS₂ and WS₂ of one or more layers. A change of insulator was 1.31 eV off (root mean square), where 0.5 was allowed and predicting no change gives 1.28. The values were 1.0 eV off, and the worst, one each of TiO₂ and ZnO, 2.5 eV. Three changes of channel on silica were 0.95 eV off, against 0.57. Six conduction edges by internal photoemission were from 0.4 eV too low to 1.4 eV too high. These figures are from before hydrogen was tethered to the anions in the melt. The channel's gap, which the barrier for electrons subtracts, is unchecked, as are the density, the permittivity and the bonds.", "properties": {}}, "caveats": ["The barriers rest on the dipoles of the film's faces, which the potential and the assumed amount of hydrogen set, and the standard errors leave that out. The potential feels no long-range field, and nothing keeps a film unpolarised. So a stack's barriers are for the film's middle, between faces whose own can differ by 2 eV. An insulator that is grown on a sheet may meet it quite differently, and its screening of the sheet's gap isn't included.", "A stack has a gap if r²SCAN gives it over 0.3 eV at its one k-point. The others are averaged in, and the mean is unsound if they are the majority.", "By our own rule, a cell is partly crystallised if its cations' strongest Bragg peak is over half a perfect crystal's. Glassy ones have 0.15 to 0.4 of it, and some lie between.", "The hybrid's gaps of these glasses can miss those of real films by about 2 eV either way. Silica's is 9.9 eV against a measured 8.9 (Afanas'ev and Stesmans, 2000).", "The quick quench leaves defects in some films, such as molecules of water, or silicon with under four anions."], "against_photoemission": "This very pair wasn't compared. In the check's Hf₀.₆₄Al₀.₃₆O₁.₈₂ on multilayer MoS₂, the barrier for holes is 0.34 eV below one group's measured value. In the check's HfO₂ on multilayer MoS₂, the barrier for holes is 0.19 eV above the median of 2 series of measurements (whose values span 0.2 eV). Nitrogen moves the valence edge, and this design may miss by another amount.", "this_stack": {"electron_barrier_ev": 1.178, "hole_barrier_ev": 0.759, "r2scan_gap_at_one_k_point_ev": 1.853}, "mean_of_all_stacks": {"electron_barrier_ev": 1.142, "hole_barrier_ev": 0.796, "percent_with_a_gap": 100.0}, "partly_crystallised": false, "strongest_bragg_peak_of_the_cations": 0.279, "closest_pair_across_without_hydrogen": {"atoms": "S–Ti", "angstrom": 2.83}, "hydrogens_on_no_anion": 0, "oxygens_with_two_or_more_hydrogens": 1, "quench_ps": 14.1, "structure_from_learned_potential": {"lattice_angstrom": [[11.0, 0.0, 0.0], [-5.5, 9.526, 0.0], [0.0, 0.0, 23.375]], "sites_fractional": [["Mo", 0.1369, 0.6238, 0.065], ["S", 0.8043, 0.2882, 0.9995], ["S", 0.8035, 0.2899, 0.1325], ["Mo", 0.3043, 0.9559, 0.0655], ["S", 0.971, 0.6227, 0.998], ["S", 0.9705, 0.6246, 0.131], ["Mo", 0.1367, 0.1215, 0.0656], ["S", 0.805, 0.7908, 0.9977], ["S", 0.8042, 0.7888, 0.1311], ["Mo", 0.3062, 0.4559, 0.0649], ["S", 0.97, 0.1217, 0.9994], ["S", 0.9692, 0.1195, 0.1323], ["Mo", 0.4714, 0.7898, 0.0648], ["S", 0.1336, 0.4513, 0.0005], ["S", 0.1399, 0.4568, 0.1303], ["Mo", 0.4717, 0.2891, 0.0652], ["S", 0.1376, 0.9556, 0.999], ["S", 0.1366, 0.9549, 0.1318], ["Mo", 0.6389, 0.6234, 0.0639], ["S", 0.3044, 0.2886, 0.999], ["S", 0.3051, 0.2899, 0.1317], ["Mo", 0.8037, 0.9552, 0.0651], ["S", 0.4698, 0.6225, 0.9983], ["S", 0.4745, 0.6239, 0.1302], ["Mo", 0.6377, 0.1224, 0.0657], ["S", 0.3041, 0.7897, 0.9985], ["S", 0.3042, 0.7891, 0.1318], ["Mo", 0.8048, 0.4566, 0.0651], ["S", 0.4716, 0.1221, 0.9991], ["S", 0.4712, 0.1231, 0.1319], ["Mo", 0.9703, 0.7891, 0.0645], ["S", 0.6379, 0.4551, 0.9982], ["S", 0.6382, 0.4575, 0.1314], ["Mo", 0.9683, 0.2855, 0.0667], ["S", 0.638, 0.9569, 0.9987], ["S", 0.6376, 0.9558, 0.1318], ["O", 0.429, 0.7225, 0.7573], ["O", 0.7243, 0.3636, 0.7521], ["O", 0.547, 0.6224, 0.4883], ["O", 0.557, 0.6644, 0.5979], ["N", 0.1579, 0.7383, 0.3241], ["Hf", 0.8754, 0.9092, 0.3569], ["Ti", 0.2209, 0.6519, 0.386], ["O", 0.3114, 0.6859, 0.659], ["O", 0.9793, 0.166, 0.6339], ["O", 0.1546, 0.4833, 0.3311], ["O", 0.723, 0.9147, 0.4156], ["N", 0.2504, 0.1891, 0.7624], ["O", 0.9381, 0.7647, 0.3893], ["Hf", 0.0942, 0.0777, 0.818], ["N", 0.4038, 0.9933, 0.5054], ["Ti", 0.2592, 0.7962, 0.5039], ["O", 0.2371, 0.5741, 0.8927], ["Hf", 0.9481, 0.5383, 0.3054], ["Ti", 0.3084, 0.0462, 0.5658], ["Hf", 0.6241, 0.2431, 0.6745], ["O", 0.8279, 0.7076, 0.5943], ["N", 0.2691, 0.0555, 0.3989], ["N", 0.717, 0.4818, 0.3935], ["N", 0.0853, 0.2874, 0.2529], ["N", 0.656, 0.9209, 0.7012], ["Ti", 0.9325, 0.3037, 0.6341], ["O", 0.5496, 0.455, 0.7884], ["O", 0.8061, 0.2177, 0.6964], ["Ti", 0.3201, 0.4383, 0.3754], ["N", 0.4769, 0.1474, 0.6049], ["O", 0.383, 0.8371, 0.4117], ["Hf", 0.5758, 0.4384, 0.4642], ["O", 0.0425, 0.5329, 0.2368], ["Hf", 0.5138, 0.4631, 0.6279], ["O", 0.4495, 0.8866, 0.8414], ["O", 0.7771, 0.3129, 0.5989], ["Hf", 0.1498, 0.2156, 0.5753], ["O", 0.206, 0.5031, 0.4475], ["Hf", 0.5518, 0.8546, 0.366], ["O", 0.3486, 0.4745, 0.6905], ["O", 0.042, 0.2148, 0.5057], ["Hf", 0.8304, 0.5297, 0.5728], ["O", 0.0518, 0.9448, 0.3129], ["O", 0.1471, 0.764, 0.4357], ["N", 0.3149, 0.6741, 0.5337], ["O", 0.1543, 0.6605, 0.7802], ["O", 0.0317, 0.3721, 0.7729], ["O", 0.1573, 0.2589, 0.373], ["N", 0.181, 0.0655, 0.6218], ["Hf", 0.734, 0.2834, 0.4006], ["O", 0.8005, 0.5686, 0.2742], ["O", 0.5983, 0.4179, 0.5533], ["Ti", 0.854, 0.0202, 0.6986], ["O", 0.2894, 0.4733, 0.8002], ["Ti", 0.0628, 0.7647, 0.7746], ["N", 0.8918, 0.238, 0.4213], ["Ti", 0.1729, 0.4776, 0.2487], ["O", 0.0959, 0.2192, 0.8725], ["Hf", 0.0286, 0.8439, 0.638], ["O", 0.4475, 0.4346, 0.3275], ["O", 0.5752, 0.7039, 0.8721], ["O", 0.804, 0.3838, 0.4871], ["Ti", 0.3774, 0.3805, 0.7546], ["Hf", 0.4056, 0.692, 0.8459], ["Ti", 0.1979, 0.1604, 0.4343], ["O", 0.8964, 0.8986, 0.6703], ["O", 0.7193, 0.1214, 0.803], ["O", 0.5161, 0.87, 0.2842], ["Hf", 0.612, 0.1927, 0.5329], ["Hf", 0.2146, 0.5502, 0.7317], ["Hf", 0.8466, 0.0596, 0.4735], ["O", 0.8381, 0.3275, 0.3204], ["N", 0.024, 0.5974, 0.5221], ["O", 0.9909, 0.6338, 0.6326], ["Hf", 0.1072, 0.3961, 0.8549], ["O", 0.5907, 0.0751, 0.3803], ["Hf", 0.9268, 0.6212, 0.447], ["Ti", 0.4299, 0.0479, 0.4263], ["O", 0.0616, 0.4001, 0.5694], ["Ti", 0.8325, 0.2919, 0.7792], ["Ti", 0.7005, 0.5275, 0.7383], ["N", 0.1391, 0.879, 0.7117], ["O", 0.3296, 0.4049, 0.5705], ["N", 0.3662, 0.3815, 0.4444], ["O", 0.8691, 0.6546, 0.7626], ["O", 0.0649, 0.4605, 0.6695], ["N", 0.5472, 0.2349, 0.4531], ["O", 0.7751, 0.6217, 0.4965], ["O", 0.8115, 0.9068, 0.5327], ["Hf", 0.5454, 0.9654, 0.7668], ["O", 0.7151, 0.0964, 0.519], ["O", 0.3948, 0.6447, 0.3714], ["Hf", 0.655, 0.5554, 0.326], ["O", 0.0003, 0.0246, 0.4266], ["Hf", 0.9804, 0.2525, 0.3347], ["O", 0.8583, 0.0555, 0.3163], ["O", 0.3592, 0.596, 0.2403], ["Ti", 0.7093, 0.7288, 0.5433], ["O", 0.616, 0.6137, 0.696], ["O", 0.0754, 0.8874, 0.829], ["Hf", 0.3006, 0.0868, 0.7005], ["Hf", 0.009, 0.3955, 0.4823], ["Hf", 0.5168, 0.7249, 0.678], ["O", 0.9014, 0.3659, 0.86], ["O", 0.2344, 0.1373, 0.5147], ["N", 0.4759, 0.0752, 0.7235], ["O", 0.698, 0.4598, 0.6552], ["O", 0.452, 0.3081, 0.6879], ["O", 0.9354, 0.0507, 0.7682], ["Ti", 0.127, 0.8809, 0.3627], ["Hf", 0.1513, 0.6114, 0.6], ["O", 0.1981, 0.8427, 0.5764], ["O", 0.2773, 0.1199, 0.8797], ["Ti", 0.3598, 0.5381, 0.5063], ["O", 0.682, 0.7456, 0.3345], ["O", 0.9962, 0.5182, 0.3978], ["H", 0.2119, 0.7654, 0.2864], ["H", 0.0855, 0.2028, 0.236], ["H", 0.5728, 0.9481, 0.2596], ["H", 0.419, 0.6951, 0.25], ["H", 0.6544, 0.7148, 0.8931], ["H", 0.3001, 0.1788, 0.9133], ["H", 0.8387, 0.3289, 0.8924], ["H", 0.3038, 0.0499, 0.8865]]}, "structure_after_r2scan": {"lattice_angstrom": [[11.0, 0.0, 0.0], [-5.5, 9.526, 0.0], [0.0, 0.0, 23.375]], "sites_fractional": [["Mo", 0.1259, 0.595, 0.0625], ["S", 0.7931, 0.2591, 0.9972], ["S", 0.7923, 0.2613, 0.131], ["Mo", 0.2927, 0.9277, 0.0635], ["S", 0.9594, 0.5939, 0.9953], ["S", 0.959, 0.5957, 0.1287], ["Mo", 0.1254, 0.0938, 0.0638], ["S", 0.7928, 0.762, 0.9953], ["S", 0.7924, 0.7591, 0.1294], ["Mo", 0.2938, 0.4278, 0.0631], ["S", 0.9585, 0.0936, 0.9973], ["S", 0.9581, 0.0917, 0.131], ["Mo", 0.459, 0.7602, 0.0629], ["S", 0.1226, 0.4234, 0.9972], ["S", 0.1288, 0.4305, 0.1297], ["Mo", 0.4601, 0.2607, 0.0636], ["S", 0.1268, 0.9288, 0.9963], ["S", 0.1246, 0.926, 0.1301], ["Mo", 0.6267, 0.5936, 0.0618], ["S", 0.293, 0.2605, 0.9973], ["S", 0.2933, 0.2612, 0.1305], ["Mo", 0.792, 0.9267, 0.0634], ["S", 0.4584, 0.5932, 0.9958], ["S", 0.463, 0.5944, 0.1286], ["Mo", 0.6258, 0.0935, 0.0639], ["S", 0.2928, 0.7624, 0.9963], ["S", 0.2923, 0.7606, 0.1299], ["Mo", 0.7933, 0.4276, 0.0629], ["S", 0.4601, 0.0939, 0.9969], ["S", 0.4592, 0.0939, 0.1306], ["Mo", 0.9592, 0.7609, 0.0621], ["S", 0.6261, 0.4257, 0.9957], ["S", 0.6273, 0.4286, 0.1297], ["Mo", 0.9586, 0.2592, 0.0649], ["S", 0.6259, 0.9277, 0.9964], ["S", 0.6249, 0.9258, 0.1305], ["O", 0.4358, 0.7345, 0.7577], ["O", 0.7302, 0.3745, 0.7529], ["O", 0.5502, 0.6313, 0.489], ["O", 0.5606, 0.6744, 0.5984], ["N", 0.1603, 0.7443, 0.3249], ["Hf", 0.876, 0.9153, 0.3594], ["Ti", 0.2197, 0.6568, 0.3872], ["O", 0.3166, 0.6976, 0.6595], ["O", 0.9869, 0.1788, 0.6357], ["O", 0.1563, 0.4877, 0.3313], ["O", 0.7229, 0.921, 0.4181], ["N", 0.2554, 0.2005, 0.7617], ["O", 0.9405, 0.7736, 0.3912], ["Hf", 0.101, 0.0864, 0.8178], ["N", 0.4116, 0.0079, 0.5059], ["Ti", 0.2759, 0.8101, 0.5008], ["O", 0.2416, 0.5797, 0.8938], ["Hf", 0.9489, 0.543, 0.3054], ["Ti", 0.3095, 0.0507, 0.5676], ["Hf", 0.6318, 0.2527, 0.6758], ["O", 0.8291, 0.7177, 0.5953], ["N", 0.2683, 0.0616, 0.3998], ["N", 0.7175, 0.4916, 0.3946], ["N", 0.0831, 0.2898, 0.2525], ["N", 0.661, 0.936, 0.702], ["Ti", 0.9406, 0.3176, 0.6348], ["O", 0.5558, 0.4684, 0.7894], ["O", 0.8137, 0.2293, 0.6973], ["Ti", 0.32, 0.4445, 0.3751], ["N", 0.4793, 0.1522, 0.6075], ["O", 0.3846, 0.8416, 0.4183], ["Hf", 0.578, 0.4483, 0.4648], ["O", 0.0413, 0.534, 0.2369], ["Hf", 0.5174, 0.4736, 0.6287], ["O", 0.4498, 0.8959, 0.843], ["O", 0.7842, 0.3247, 0.5995], ["Hf", 0.1539, 0.2256, 0.5759], ["O", 0.2048, 0.512, 0.4489], ["Hf", 0.5522, 0.8614, 0.3691], ["O", 0.3513, 0.4839, 0.691], ["O", 0.0419, 0.2228, 0.5074], ["Hf", 0.8338, 0.5403, 0.5739], ["O", 0.051, 0.95, 0.3138], ["O", 0.1467, 0.7675, 0.4368], ["N", 0.3245, 0.6861, 0.5343], ["O", 0.1628, 0.6736, 0.7803], ["O", 0.0385, 0.3823, 0.7734], ["O", 0.159, 0.264, 0.3734], ["N", 0.1832, 0.0731, 0.6221], ["Hf", 0.7369, 0.2912, 0.4011], ["O", 0.8016, 0.5747, 0.2749], ["O", 0.6011, 0.4224, 0.5541], ["Ti", 0.86, 0.0347, 0.6997], ["O", 0.2948, 0.4849, 0.8007], ["Ti", 0.0686, 0.7757, 0.7748], ["N", 0.8944, 0.246, 0.4219], ["Ti", 0.1727, 0.4805, 0.2488], ["O", 0.1037, 0.226, 0.8732], ["Hf", 0.0292, 0.8553, 0.6393], ["O", 0.4481, 0.4428, 0.3269], ["O", 0.5821, 0.7208, 0.8724], ["O", 0.8046, 0.3907, 0.4857], ["Ti", 0.3827, 0.3922, 0.7553], ["Hf", 0.4068, 0.7012, 0.846], ["Ti", 0.1984, 0.1674, 0.4355], ["O", 0.8983, 0.9093, 0.6718], ["O", 0.7243, 0.1326, 0.8044], ["O", 0.5168, 0.8762, 0.287], ["Hf", 0.6139, 0.2047, 0.5342], ["Hf", 0.2202, 0.5611, 0.7314], ["Hf", 0.8476, 0.0685, 0.4749], ["O", 0.8392, 0.3328, 0.321], ["N", 0.0219, 0.5977, 0.5233], ["O", 0.9951, 0.6475, 0.6328], ["Hf", 0.1129, 0.4021, 0.8556], ["O", 0.5911, 0.0804, 0.3817], ["Hf", 0.9271, 0.6266, 0.4476], ["Ti", 0.4344, 0.0621, 0.4267], ["O", 0.0749, 0.4131, 0.5713], ["Ti", 0.8395, 0.3024, 0.7796], ["Ti", 0.705, 0.5374, 0.7385], ["N", 0.145, 0.8916, 0.7119], ["O", 0.3355, 0.4132, 0.5713], ["N", 0.367, 0.3919, 0.4452], ["O", 0.876, 0.6668, 0.7604], ["O", 0.0664, 0.4763, 0.6708], ["N", 0.5491, 0.2456, 0.4531], ["O", 0.7774, 0.6297, 0.4979], ["O", 0.8158, 0.9186, 0.5351], ["Hf", 0.55, 0.9765, 0.7689], ["O", 0.7191, 0.1103, 0.5199], ["O", 0.3932, 0.652, 0.3718], ["Hf", 0.6554, 0.562, 0.3264], ["O", 0.0009, 0.033, 0.4284], ["Hf", 0.9803, 0.2569, 0.3362], ["O", 0.8587, 0.0604, 0.3179], ["O", 0.3575, 0.6061, 0.238], ["Ti", 0.712, 0.7393, 0.5441], ["O", 0.619, 0.6237, 0.6966], ["O", 0.0766, 0.8944, 0.8299], ["Hf", 0.3083, 0.0984, 0.7007], ["Hf", 0.0107, 0.4039, 0.4846], ["Hf", 0.5235, 0.7393, 0.6786], ["O", 0.9083, 0.3739, 0.8609], ["O", 0.2364, 0.1453, 0.5157], ["N", 0.4838, 0.0892, 0.7257], ["O", 0.7021, 0.4695, 0.6561], ["O", 0.4575, 0.3202, 0.6888], ["O", 0.9415, 0.0626, 0.7692], ["Ti", 0.1275, 0.8872, 0.3632], ["Hf", 0.1565, 0.627, 0.6002], ["O", 0.2041, 0.8491, 0.5744], ["O", 0.2957, 0.1305, 0.8747], ["Ti", 0.3632, 0.5472, 0.508], ["O", 0.6825, 0.7511, 0.3377], ["O", 0.9954, 0.5247, 0.397], ["H", 0.213, 0.7698, 0.2868], ["H", 0.0861, 0.2035, 0.2392], ["H", 0.5832, 0.9488, 0.2622], ["H", 0.4186, 0.7034, 0.2504], ["H", 0.6286, 0.6681, 0.8793], ["H", 0.3045, 0.1681, 0.9129], ["H", 0.843, 0.3297, 0.8921], ["H", 0.3288, 0.0641, 0.8754]]}, "definitions": "The barrier for holes is the channel's valence edge less the insulator's, and that for electrons is the insulator's conduction edge less the channel's. By our own rule, the glass's valence edge passes over one filled level for every 20 anions, which in oxides usually puts it 0.2 to 0.7 eV under the highest, and with nitrogen can put it further. Its conduction edge passes over up to as many empty levels that are spread over fewer than ten atoms.", "run_times": ["r²SCAN and HSE06 on the channel in our DFT code, 2 runs (3 to 12 atoms): 8 to 30 s each on 16 vCPUs (AMD EPYC, Intel Xeon).", "melt, quench and vibrations of the glass with PET-MAD, 6 runs (104 atoms): 2,170 to 2,314 s each on 4 vCPUs (AMD EPYC).", "r²SCAN relaxation of the glass in our DFT code, 6 runs (104 atoms): 270 to 651 s each on 16 vCPUs (AMD EPYC, Intel Xeon).", "levels of the glass in our DFT code, once with HSE06 and twice with dielectric-dependent PBE0, 6 runs (104 atoms): 491 to 787 s each on 16 vCPUs (AMD EPYC).", "melt and quench of the film with PET-MAD, 16 runs (124 atoms): 1,857 to 2,975 s each on 4 vCPUs (AMD EPYC).", "relaxation of the sheet on the film with PET-MAD and D3, 16 runs (160 atoms): 439 to 855 s each on 4 vCPUs (AMD EPYC).", "r²SCAN+rVV10 relaxation of the stack in our DFT code, 16 runs (160 atoms): 104 to 198 s each on 16 vCPUs (AMD EPYC, Intel Xeon)."]}